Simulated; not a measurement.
{"formula": "Ba3W2O9", "space_group": "R-3c", "property": "core-level shift in X-ray photoemission", "of": {"line": "O 1s", "reference": "IrO₂, in space group 136"}, "method": {"name": "r²SCAN without spin–orbit coupling, with a core electron taken out of one atom in a supercell of 56 atoms, and the valence electrons relaxed (ΔSCF). Our own script subtracts the reference crystal's result", "program": "VASP 6.6.1, with our DFT code and pydefect 0.10.1 for a charged supercell's images", "known_error": "In our tests on 16 lines of oxides with a gap, 11 shifts were 0.4 to 1.5 eV above the measured ones, by 1.1 on average, and the others, which were Ti's and those of the narrow-gap Bi₂O₂Se, were up to 0.8 below them."}, "notes": ["The hole leaves the supercell charged. The screening part includes a correction of +0.56 eV for its periodic images, with the electrons' permittivity of 3.8 to 3.9 that our DFT code gives in r²SCAN.", "Counted from the valence band's top, as the known error's measurements of such crystals are too, a shift tells as much of that top as of the atom's charge. Counted from the Fermi level, as most spectra are, the line would lie higher by up to that top's real distance from the conduction band. The top is r²SCAN's, whose error differs between kinds of state, so a small shift between two crystals with unlike tops may be the functional's.", "The sites of O are numbered as the structure lists them, and a value without a site is the mean over its atoms.", "A positive shift is a higher binding energy than the reference's. The initial-state part is from the level's depth in the ground state, and the screening part is positive where the hole is screened less well than in the reference. Satellites, vibrations and surfaces are left out.", "The level's depth is from the crystal's own cell, and the screening part from two runs of the supercell with the same settings, with the hole and without. There the hole's atom is a species of its own, and the others may have softer PAW files.", "The reference was calculated at its measured structure.", "The remaining notes are on the crystal's structure and ground state.", "In a wide-gap oxide of Ti, V, Nb, Ta, Mo or W, the gap in r²SCAN is typically 0 to 15% below the measured edge of absorption, by our tests."], "structure": {"cell": {"a": 10.159, "c": 13.996}, "sites": [["Ba", "18e", 0.3291, 0, 0.25], ["W", "12c", 0, 0, 0.145], ["O", "18e", 0.8549, 0, 0.25], ["O", "36f", -0.0014, 0.1604, 0.0896]], "relaxed_in": "r²SCAN", "starting_structure": "a measured one from the Crystallography Open Database"}, "values": {"binding_energy_from_the_valence_band_top_eV": 528.07, "binding_energy_shift_eV": -1.93, "initial_state_part_eV": -3.33, "screening_part_eV": 1.4, "binding_energy_from_the_valence_band_top_by_site_eV": {"O1": 527.68, "O2": 528.26}, "binding_energy_shift_by_site_eV": {"O1": -2.32, "O2": -1.74}, "initial_state_part_by_site_eV": {"O1": -3.77, "O2": -3.11}, "screening_part_by_site_eV": {"O1": 1.45, "O2": 1.37}, "counted_from": "the valence band's top", "reference_counted_from": "the Fermi level"}, "ground_state": {"method": "r²SCAN", "program": "our DFT code", "energy_above_hull_meV_per_atom": 0, "magnetic_order": "none"}, "run_times": {"this_property": ["Our DFT code, r²SCAN DFPT permittivity and Born charges with their ground state (28 atoms, 3×3×3 k-mesh, 4×4×4 k-mesh for the field's response in a reduced basis): 2.9 min on 16 vCPUs (Intel Xeon).", "pydefect, image-charge correction: 3 s on 4 vCPUs (AMD EPYC).", "Its runs, timed or not, include those on its reference."]}}